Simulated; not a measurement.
{"formula": "Ba2In5As5", "space_group": "Pnma", "property": "relaxed structure and formation energy", "method": {"name": "r²SCAN+rVV10", "program": "dft", "known_error": "On compounds with a large volume per atom in our tests, it missed measured formation enthalpies by 0.06 eV per atom and volumes by 1.7% on average. Its competing phases and elements may have used any of our builds. Put on one zero, their energies agreed within 0.13 meV per atom in nine of ten, but about one magnetic run in fifty ended in another state."}, "notes": ["A learned potential took the relaxation's first steps, and DFT finished it. No distortion of lower symmetry was looked for, except any that an order of spins or orbitals brings, so the crystal may be unstable against one.", "The hull is built from a list of measured and predicted phases of these elements, in the same method. Most of those were relaxed by a learned potential and then loosely by DFT, which in a few left the potential's cell as it was.", "A label such as Ba1 counts that element's sites, in the structure's order.", "The formation energy is relative to bcc Ba, fcc In and grey As.", "Our list of phases has no other structure of this formula, so none was compared."], "caution": "Some of these results are doubtful; see the notes after them.", "structure": {"cell": {"a": 17.58, "b": 4.297, "c": 18.003}, "sites": [["Ba", "4c", 0.0204, 0.25, 0.1212], ["Ba", "4c", 0.0423, 0.25, 0.6308], ["In", "4c", 0.1577, 0.25, 0.3118], ["In", "4c", 0.1729, 0.25, 0.9417], ["In", "4c", 0.2893, 0.25, 0.6269], ["In", "4c", 0.3116, 0.25, 0.279], ["In", "4c", 0.329, 0.25, 0.9719], ["As", "4c", 0.0822, 0.25, 0.4428], ["As", "4c", 0.1036, 0.25, 0.8093], ["As", "4c", 0.3042, 0.25, 0.1258], ["As", "4c", 0.3861, 0.25, 0.5118], ["As", "4c", 0.3935, 0.25, 0.7366]], "relaxed_in": "r²SCAN+rVV10", "before_relaxation": {"source": "a measured one from the Crystallography Open Database", "space_group": "Pnma", "cell": {"a": 17.461, "b": 4.29, "c": 17.961}, "sites": [["Ba", "4c", 0.0205, 0.25, 0.1207], ["Ba", "4c", 0.0426, 0.25, 0.6304], ["In", "4c", 0.1577, 0.25, 0.3121], ["In", "4c", 0.1732, 0.25, 0.9418], ["In", "4c", 0.2892, 0.25, 0.6269], ["In", "4c", 0.3119, 0.25, 0.279], ["In", "4c", 0.3293, 0.25, 0.9715], ["As", "4c", 0.0822, 0.25, 0.443], ["As", "4c", 0.1037, 0.25, 0.8093], ["As", "4c", 0.3041, 0.25, 0.126], ["As", "4c", 0.3858, 0.25, 0.5116], ["As", "4c", 0.393, 0.25, 0.7372]]}}, "values": {"formation_energy_eV_per_atom": -0.736, "energy_above_hull_meV_per_atom": 0, "cohesive_energy_eV_per_atom": 3.49, "band_gap_eV": 0.39, "gap_is_direct": true, "least_direct_gap_eV": 0.39, "density_g_per_cm3": 5.98, "volume_Å3_per_atom": 28.33, "magnetic_order": "none", "dimensions_of_bonding": 3, "is_polar": false, "nearest_neighbours_Å": {"In–As": 2.67, "Ba–As": 3.31}, "neighbours": {"Ba1": "7 As (2 at 3.31, 4 at 3.35 and 1 at 3.36 Å)", "Ba2": "7 As at 3.34 to 3.54 Å", "In1, In2 and In4": "3 As at 2.67 to 2.76 Å and 1 In at 2.77 to 2.80 Å [InAs₃, with angles of 103 to 107°]", "In3": "4 As (1 at 2.68, 1 at 2.69 and 2 at 2.71 Å) [InAs₄ tetrahedron, angles 98 to 115°]", "In5": "3 As (2 at 2.71 and 1 at 2.80 Å) and 1 In at 2.80 Å [InAs₃, with angles of 105 and 106°]", "As1, As4 and As5": "3 In at 2.68 to 2.71 Å and 3 Ba at 3.34 to 3.54 Å", "As2": "3 In (2 at 2.67 and 1 at 2.68 Å) and 3 Ba (2 at 3.31 and 1 at 3.39 Å)", "As3": "4 In (2 at 2.71, 1 at 2.76 and 1 at 2.80 Å) and 2 Ba at 3.45 Å"}, "shortest_distances_of_other_pairs_Å": {"Ba–In": 3.98}, "lowest_mixture_of_other_formulas": [{"formula": "BaIn2As2", "space_group": "P2_1/m", "share_of_atoms": 0.833, "formation_energy_eV_per_atom": -0.805, "structure_is_by_analogy": true}, {"formula": "InAs", "space_group": "F-43m", "share_of_atoms": 0.167, "formation_energy_eV_per_atom": -0.36, "structure_is_from": "the Materials Project"}], "energy_above_that_mixture_meV_per_atom": -5}, "measured": ["Measured at an unlisted temperature: a = 17.461 Å, b = 4.290 Å and c = 17.961 Å (Mathieu et al., Chemistry of Materials, 2008; COD 4001253). The relaxed volume is 1.1% larger. In the measured cell, the relaxed fractional coordinates put every atom within 0.02 Å of its measured place.", "Measured: volume 28.03 Å³/atom (293 K, diffraction)."], "notes_on_the_results": {"notes": ["With a gap as narrow as this crystal's, r²SCAN+rVV10 can put the wrong valley lowest, as it does in Ge.", "Through its 7 As, Ba1 shares faces with 2 Ba, edges with 4 Ba and 7 In, and corners with 7 In. Through its 7 As, Ba2 shares edges with 6 Ba and 8 In, and corners with 7 In. Through their 3 As, In1 and In2 each share edges with 3 Ba, and corners with 3 Ba and 6 In (In–As–In 83 to 106°). Through its 4 As, In3 shares edges with 3 Ba, and corners with 4 Ba and 10 In (In–As–In 91 to 105°). Through their 3 As, In4 and In5 each share edges with 3 Ba, and corners with 2 Ba and 7 In (In–As–In 83 to 168°).", "The relaxed crystal is itself among the listed phases, one from the Materials Project, and the Materials Project or the COD lists a sample in its space group.", "No moments survive from a start with parallel spins.", "The band gap is direct, at Γ.", "In r²SCAN+rVV10, a gap as narrow as this crystal's is often half the real one, or less."]}, "run_times": {"relaxation_and_ground_state": ["The learned potential PET-MAD, first guess at the structure, which DFT may not use (48 atoms): 15 s on 4 vCPUs (AMD EPYC).", "r²SCAN+rVV10 single point, 4 runs (48 atoms): from 66 s (32 k-points) to 3.4 min (8 k-points, spin-polarised) on 4 vCPUs, summing to 9.6 min.", "r²SCAN+rVV10 relaxation (48 atoms, 20 k-points, 6 steps): 5 s on one H100 GPU.", "r²SCAN+rVV10 single point with band energies (48 atoms, 16 k-points, bands at 84 k-points): 3.0 min on 16 vCPUs (AMD EPYC).", "r²SCAN+rVV10 single point with band energies (48 atoms, 16 k-points, bands at 7 k-points): 1.7 min on 4 vCPUs (Intel Xeon 6975P-C).", "Together these used 93 vCPU-minutes and 5 s of an H100."]}}